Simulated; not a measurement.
{"title": "The residual resistivity of Al3Sc (L12) with vacancies on sites of Al, 5.8 for each 100 of all its sites, which is 8% of its Al sites", "composition, at.%": {"Sc": 26.5, "Al": 73.5}, "the perfect crystal": "Al3Sc (L12), Pm-3m (221)", "series": ["The residual resistivity of Al3Sc (L12) with vacancies on sites of Al", "The residual resistivity of Al3Sc (L12) with defects, about 6 for each 100 of all the crystal's sites", "The residual resistivity of aluminides with vacancies on sites of Al, about 6 for each 100 of all the crystal's sites"], "method": "The Kubo–Greenwood formula, summed by our own script on the levels and velocities of plane-wave PAW DFT in VASP 6.6.1, in r²SCAN, PBEsol and LDA, all on structures that PBEsol relaxed at 400 eV on 2×2×2 k-points. Each method has one self-consistent run on each cell, on 8 other inequivalent k-points, at 400 eV, with a Gaussian smearing of 0.1 eV and the PBE PAW datasets Al and Sc_sv. The runs have no spin, and no moments were tried. A periodic cell conducts perfectly by itself, so each one's conductivity, as a mean over directions, was summed with an added scattering rate η of 0.1 to 0.5 eV (a Lorentzian's half width), and fitted to 1/(ρ + aη) + cη. The result is the cells' mean ρ, and the extrapolation is our own. The atoms are at rest, so it leaves out phonons, as well as grain boundaries, surfaces, spin–orbit coupling and localisation beyond the cell.", "structures found by": "Three supercells of different shapes each had 52 Sc and 156 Al sites. In each, 12 random Al atoms were taken out. Each cell was shaken and relaxed on the learned potential PET-MAD, and PBEsol then relaxed its atoms and its cell. The disorder is frozen in, and wasn't annealed. We didn't calculate whether the crystal would hold so much, or would hold it in this form, so a real film may instead have other defects, clusters or a second phase.", "our tests": "We compared about 680 of our results with about 3 defects for each 100 sites, in PBEsol, with the dilute limit by another method and program, which they needn't match exactly. In hosts with ample carriers, about 530 defects with no spin gave a median of 0.99 times that limit, with four fifths between 0.78 and 1.22 times, and all between 0.3 and 2.5. Another 70 weak scatterers, whose limit is under 5 µΩ·cm, gave 0.8 to 2.3 times, and 34 that were run with spin 0.2 to 1.9. In semimetals and other hosts with few carriers, 46 gave 0.1 to 3.3 times. That leaves out the cases that we call unresolved and ten whose guests lay in another place, and no larger amount was compared. The functionals share these errors, so their spread is no bound on them.", "lab check": "This method narrowly passed its lab check on crystals. r²SCAN (or PBEsol, for three with moments) was off by a factor of 1.32 on average, where our limit for passing is 1.35, against the measured residual resistivities of 21 crystals with 2 to 26% of vacancies or solutes. It gave 0.6 to 1.3 times the measured value, but 3.5 times for one nitride whose perfect crystal is unstable. It put in the right order all ten pairs that differ only in amount, and whose measured values differ by over 20%. None had interstitials or exchanged atoms, and none was of NiAl, TiN, Ru, Mo, Rh or Ir.", "results": {"r²SCAN": {"the residual resistivity, in µΩ·cm": 68.4, "the same from each cell alone, µΩ·cm": [59.3, 69.0, 77.0], "the same from η of 0.2 to 0.6 eV, µΩ·cm": 71.3, "the same for the perfect crystal, which should give zero, µΩ·cm": 0.2, "states at the Fermi level, per eV and atom": 0.35, "the perfect crystal's states there": 0.29}, "PBEsol": {"the residual resistivity, in µΩ·cm": 68.7, "the same from each cell alone, µΩ·cm": [59.7, 69.5, 77.0], "the same from η of 0.2 to 0.6 eV, µΩ·cm": 71.7, "the same for the perfect crystal, which should give zero, µΩ·cm": 0.3, "states at the Fermi level, per eV and atom": 0.38, "the perfect crystal's states there": 0.31}, "LDA": {"the residual resistivity, in µΩ·cm": 69.2, "the same from each cell alone, µΩ·cm": [60.5, 69.4, 77.8], "the same from η of 0.2 to 0.6 eV, µΩ·cm": 72.3, "the same for the perfect crystal, which should give zero, µΩ·cm": 0.3, "states at the Fermi level, per eV and atom": 0.39, "the perfect crystal's states there": 0.31}}, "the methods' range, as % of their mean": 1, "the resistivity over the number of defects for each 100 of all the sites, µΩ·cm": {"r²SCAN": 12, "PBEsol": 12, "LDA": 12}, "each element's rough share of the states at the Fermi level within the atoms' spheres, in r²SCAN, %": {"Sc": 72, "Al": 28}, "the relaxed cells, in PBEsol": {"density, g/cm³": 2.96, "the perfect crystal's density, g/cm³": 3.09, "swelling over the perfect crystal with as many sites, % by volume (unsure by 0.5 points or more)": -0.9, "the largest principal strain of any cell against the perfect crystal, at equal volumes, % (unsure by up to 2 points)": 0.2, "rms move of the atoms from their sites, Å": 0.03, "shortest and typical distance from an atom of the first element to the nearest of the second, Å": {"Sc–Sc": [3.94, 4.04], "Sc–Al": [2.79, 2.85], "Al–Al": [2.76, 2.85]}}, "the first cell": {"vectors, Å": [[0.003, 8.125, -12.169], [0.002, 12.209, 8.127], [16.266, 0.004, -0.002]], "atoms, Å": [["Al", 0.01, 10.16, -10.16], ["Al", 2.04, 8.15, -10.15], ["Al", 2.05, 2.04, -0.03], ["Al", 0.03, 6.08, -2.03], ["Al", 2.05, 6.09, -4.02], ["Al", 0.01, 6.11, 2.02], ["Al", 2.06, 4.08, 1.98], ["Al", 2.05, 6.08, -0.04], ["Al", 16.26, 10.16, -6.09], ["Al", 2.05, 8.11, -6.08], ["Al", 2.08, 10.16, -8.12], ["Al", 0.0, 10.18, -2.02], ["Al", 2.04, 8.15, -2.03], ["Al", 2.05, 10.17, -4.07], ["Al", 16.23, 10.17, 2.05], ["Al", 2.06, 8.12, 2.03], ["Al", 2.04, 10.18, 0.02], ["Al", 16.22, 10.17, 6.11], ["Al", 1.99, 16.25, -6.04], ["Al", 2.0, 10.16, 4.07], ["Al", 16.24, 14.21, -6.1], ["Al", 2.03, 12.21, -6.09], ["Al", 2.02, 14.22, -8.11], ["Al", 16.26, 14.25, -2.03], ["Al", 2.05, 12.25, -2.02], ["Al", 1.98, 14.23, -4.02], ["Al", 16.26, 14.23, 2.04], ["Al", 2.03, 12.2, 2.03], ["Al", 2.02, 14.24, -0.04], ["Al", 0.03, 2.04, -2.03], ["Al", 2.02, 12.16, 6.11], ["Al", 2.03, 14.24, 4.1], ["Al", 0.02, 18.28, -2.0], ["Al", 2.02, 18.26, -4.02], ["Al", 0.03, 6.1, -6.08], ["Al", 2.04, 4.07, -6.08], ["Al", 2.04, 6.07, -8.13], ["Al", 4.12, 10.15, -10.15], ["Al", 6.09, 8.14, -10.14], ["Al", 6.09, 2.01, -0.07], ["Al", 4.08, 6.09, -2.03], ["Al", 6.1, 6.1, -4.03], ["Al", 4.1, 6.12, 2.01], ["Al", 6.1, 4.02, 1.99], ["Al", 6.11, 6.11, 0.02], ["Al", 4.1, 10.17, -6.1], ["Al", 6.1, 8.15, -6.09], ["Al", 4.07, 10.22, -2.01], ["Al", 6.1, 8.15, -1.99], ["Al", 6.11, 10.19, -4.02], ["Al", 4.09, 10.15, 2.04], ["Al", 6.1, 10.17, 0.04], ["Al", 4.06, 10.16, 6.1], ["Al", 6.1, 16.25, -6.1], ["Al", 6.09, 10.15, 4.04], ["Al", 4.07, 14.22, -6.06], ["Al", 6.1, 12.19, -6.11], ["Al", 6.1, 6.1, 4.03], ["Al", 6.09, 12.24, -2.01], ["Al", 6.09, 14.23, -4.03], ["Al", 4.07, 14.24, 2.03], ["Al", 6.09, 12.24, 2.04], ["Al", 6.09, 14.25, -0.01], ["Al", 4.07, 2.04, -2.05], ["Al", 6.1, 12.23, 6.08], ["Al", 6.09, 14.23, 4.1], ["Al", 4.05, 18.27, -2.02], ["Al", 6.07, 16.25, -2.01], ["Al", 6.09, 18.3, -4.04], ["Al", 4.07, 6.1, -6.06], ["Al", 6.1, 4.08, -6.04], ["Al", 6.1, 6.13, -8.1], ["Al", 8.11, 10.16, -10.17], ["Al", 10.16, 8.13, -10.14], ["Al", 10.14, 2.05, -0.03], ["Al", 8.12, 6.09, -2.03], ["Al", 10.15, 4.06, -2.03], ["Al", 10.19, 6.1, -4.08], ["Al", 8.11, 6.13, 2.02], ["Al", 10.15, 4.09, 2.02], ["Al", 10.16, 6.11, 0.01], ["Al", 8.11, 10.17, -6.1], ["Al", 10.18, 8.1, -6.07], ["Al", 10.14, 10.17, -8.12], ["Al", 8.14, 10.19, -2.0], ["Al", 10.17, 8.13, -2.02], ["Al", 10.15, 10.17, -4.06], ["Al", 8.07, 10.16, 2.04], ["Al", 10.16, 8.17, 2.05], ["Al", 10.18, 10.18, 0.04], ["Al", 8.15, 10.2, 6.09], ["Al", 10.22, 16.27, -6.08], ["Al", 10.2, 10.18, 4.05], ["Al", 8.13, 14.23, -6.08], ["Al", 10.18, 12.21, -6.09], ["Al", 10.18, 6.12, 4.07], ["Al", 8.16, 14.25, -2.01], ["Al", 10.18, 12.22, -2.01], ["Al", 10.22, 14.24, -4.05], ["Al", 8.15, 14.25, 2.08], ["Al", 10.18, 12.17, 2.05], ["Al", 10.18, 14.25, 0.01], ["Al", 10.16, 12.23, 6.1], ["Al", 10.15, 14.24, 4.11], ["Al", 8.13, 18.3, -2.01], ["Al", 10.18, 16.27, -2.01], ["Al", 10.18, 18.31, -4.05], ["Al", 8.11, 6.1, -6.07], ["Al", 10.19, 4.09, -6.07], ["Al", 10.18, 6.09, -8.07], ["Al", 12.19, 10.17, -10.16], ["Al", 14.25, 8.11, -10.14], ["Al", 14.24, 2.03, -0.01], ["Al", 12.19, 6.1, -2.06], ["Al", 14.27, 4.07, -2.03], ["Al", 14.22, 6.1, -4.09], ["Al", 12.2, 6.14, 2.03], ["Al", 14.23, 4.09, 2.02], ["Al", 14.25, 6.11, 0.0], ["Al", 12.2, 10.14, -6.08], ["Al", 14.22, 8.1, -6.09], ["Al", 14.24, 10.16, -8.11], ["Al", 12.2, 10.18, -1.98], ["Al", 14.24, 8.13, -2.02], ["Al", 14.24, 10.2, -4.06], ["Al", 14.25, 8.15, 2.04], ["Al", 14.21, 10.17, 0.03], ["Al", 12.21, 10.19, 6.1], ["Al", 12.26, 14.24, -6.09], ["Al", 14.24, 12.23, -6.08], ["Al", 14.24, 6.13, 4.07], ["Al", 12.25, 14.24, -2.04], ["Al", 14.24, 12.24, -2.03], ["Al", 12.19, 14.24, 2.06], ["Al", 14.23, 12.18, 2.04], ["Al", 14.25, 14.24, 0.04], ["Al", 12.23, 2.03, -2.02], ["Al", 14.23, 12.18, 6.09], ["Al", 14.24, 14.21, 4.09], ["Al", 12.2, 18.3, -1.98], ["Al", 14.26, 16.27, -2.03], ["Al", 14.23, 18.29, -4.06], ["Al", 14.22, 4.08, -6.08], ["Al", 14.23, 6.1, -8.08], ["Sc", 16.27, 20.33, -4.04], ["Sc", 0.0, 4.06, -4.06], ["Sc", 0.0, 4.06, -0.01], ["Sc", 0.02, 8.13, -8.11], ["Sc", 16.26, 8.14, -4.06], ["Sc", 0.02, 8.14, 0.0], ["Sc", 16.25, 8.15, 4.08], ["Sc", 0.01, 12.18, -8.14], ["Sc", 16.26, 12.2, -4.06], ["Sc", 16.26, 12.2, 0.0], ["Sc", 16.25, 12.19, 4.08], ["Sc", 16.21, 16.24, -4.08], ["Sc", 0.01, 16.27, 0.02], ["Sc", 4.06, 20.31, -4.05], ["Sc", 4.07, 4.06, -4.04], ["Sc", 4.09, 4.06, -0.06], ["Sc", 4.06, 8.12, -8.12], ["Sc", 4.08, 8.16, -4.03], ["Sc", 4.07, 8.15, -0.01], ["Sc", 4.03, 8.12, 4.1], ["Sc", 4.08, 12.2, -8.13], ["Sc", 4.06, 12.22, -4.05], ["Sc", 4.07, 12.22, 0.01], ["Sc", 4.04, 12.18, 4.06], ["Sc", 4.04, 16.23, -4.03], ["Sc", 4.07, 16.28, 0.03], ["Sc", 8.12, 12.21, 8.12], ["Sc", 8.13, 4.06, -4.02], ["Sc", 8.11, 4.06, -0.03], ["Sc", 8.14, 8.13, -8.11], ["Sc", 8.13, 8.14, -4.04], ["Sc", 8.13, 8.14, 0.01], ["Sc", 8.15, 8.15, 4.08], ["Sc", 8.13, 12.2, -8.14], ["Sc", 8.15, 12.21, -4.05], ["Sc", 8.14, 12.22, 0.03], ["Sc", 8.13, 12.2, 4.07], ["Sc", 8.15, 16.27, -4.06], ["Sc", 8.13, 16.28, 0.04], ["Sc", 12.2, 8.13, -12.15], ["Sc", 12.21, 4.04, -4.04], ["Sc", 12.21, 4.08, -0.02], ["Sc", 12.19, 8.14, -8.11], ["Sc", 12.21, 8.16, -4.04], ["Sc", 12.2, 8.14, 0.0], ["Sc", 12.24, 8.18, 4.07], ["Sc", 12.21, 12.19, -8.12], ["Sc", 12.21, 12.19, -4.05], ["Sc", 12.21, 12.22, 0.02], ["Sc", 12.21, 12.2, 4.07], ["Sc", 12.25, 16.27, -4.05], ["Sc", 12.22, 16.26, 0.01]]}, "run_times": ["relaxations with the learned potential PET-MAD, and not DFT, 4 runs (196 to 208 atoms): 26 to 83 s each on 4 vCPUs (AMD EPYC).", "PBEsol relaxation, in VASP, 4 runs (196 to 208 atoms): 578 to 1,394 s each on 32 vCPUs (AMD EPYC, Intel Xeon).", "r²SCAN single point with optical matrix elements, in VASP, 6 runs (196 to 208 atoms): 1,644 to 2,503 s each on 32 vCPUs (AMD EPYC).", "PBEsol single point with optical matrix elements, in VASP, 6 runs (196 to 208 atoms): 1,026 to 2,054 s each on 32 vCPUs (AMD EPYC, Intel Xeon).", "LDA single point with optical matrix elements, in VASP, 6 runs (196 to 208 atoms): 1,323 to 2,078 s each on 32 vCPUs (AMD EPYC, Intel Xeon)."]}